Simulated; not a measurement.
{"formula": "Mg2InNbO6", "space_group": "R3", "property": "Pockels effect", "method": {"name": "r²SCAN perturbation theory for χ⁽²⁾, the Raman tensors, the Born charges and the vibrations at Γ, in a clamped cell at 0 K and at low optical frequency", "program": "The DFT code, with our own scripts for combining those by Veithen, Gonze and Ghosez's formula", "known_error": "In our tests on ten bulk crystals with gaps over 1.5 eV in r²SCAN, a main entry was typically 16% from the measured one and 0.6 to 1.3 times it, but three or four times off against films of AlN and GaN, and other entries were rougher."}, "notes": ["r is in Voigt's notation, with x along a and z along c. Symmetry gives the entries that aren't listed, and all change sign in the inverted crystal.", "Each largest value is over all polarisations of the light and directions of the field. The field's sense, which isn't given, is the one that makes r positive, and its parts' signs follow that.", "A field E changes the refractive index n by −n³rE/2.", "The remaining notes are on the crystal's structure and ground state.", "In a wide-gap oxide of Ti, V, Nb, Ta, Mo or W, the gap in r²SCAN is typically 0 to 15% below the measured edge of absorption, by our tests."], "structure": {"cell": {"a": 5.243, "c": 14.12}, "sites": [["Mg", "3a", 0, 0, 0], ["Mg", "3a", 0, 0, 0.4976], ["In", "3a", 0, 0, 0.7128], ["Nb", "3a", 0, 0, 0.207], ["O", "9b", 0.01, 0.7148, 0.1064], ["O", "9b", 0.0275, 0.3426, 0.2678]], "relaxed_in": "r²SCAN", "starting_structure": "a calculated one from the Alexandria database"}, "values": {"largest_r_pm_per_V": 7.67, "largest_n3r_pm_per_V": 63.6, "largest_n3r_over_the_permittivity_along_the_field_pm_per_V": 3.28, "of_the_largest_r": {"light_polarised": "along c", "field": "along c", "electrons_part_pm_per_V": 1.46, "ions_part_pm_per_V": 6.21, "clamped_permittivity_along_the_field": 19.4, "vibrations_that_give_most": [{"frequency_cm-1": 227, "part_pm_per_V": 3.12, "kinetic_energy": "47% on Mg, 28% on Nb and 22% on O"}, {"frequency_cm-1": 564, "part_pm_per_V": 0.89, "kinetic_energy": "95% on O"}, {"frequency_cm-1": 168, "part_pm_per_V": 0.67, "kinetic_energy": "57% on In, 20% on O, 12% on Nb and 11% on Mg"}]}, "r_pm_per_V": {"r33": 7.67, "r51": 2.3, "r22": -0.85, "r11": -0.42, "r13": 0.24, "r41": -0.14}, "electrons_parts_pm_per_V": {"r33": 1.46, "r51": 0.31, "r22": -0.31, "r11": -0.2, "r13": 0.3, "r41": 0.0}, "ions_parts_pm_per_V": {"r33": 6.21, "r51": 1.99, "r22": -0.54, "r11": -0.22, "r13": -0.06, "r41": -0.14}, "refractive_indices_for_light_polarised": {"across c": 2.056, "along c": 2.023}}, "ground_state": {"method": "r²SCAN", "program": "dft", "energy_above_hull_meV_per_atom": 26, "magnetic_order": "none"}, "notes_on_the_results": {"notes": ["The electrons' response keeps r²SCAN's own gap, which is about 4.1 eV on its k-mesh, though a mesh can miss the band edges. The cell is clamped, as above its acoustic resonances, so the part that a piezoelectric strain adds is left out.", "The product n³r is largest for about the same light and field as r.", "The ratio of n³r to the clamped permittivity along the field is largest for about the same light and field as r."]}, "run_times": {"this_property": ["r²SCAN DFPT Raman tensors and χ⁽²⁾ with their ground state (10 atoms, 3×3×3 k-mesh, 5×5×5 k-mesh for the density and further k-points of its own for the field's response): 40 s on 16 vCPUs (AMD EPYC).", "r²SCAN DFPT Γ-point phonons, permittivity and Born charges with their ground state (10 atoms, 98 k-points, further k-points of its own for the field's response): 18 s on 16 vCPUs (AMD EPYC).", "Together these used 15 vCPU-minutes."]}}